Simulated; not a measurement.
{"formula": "Ta2O5", "space_group": "C2/c", "property": "point defect", "of": {"defect": "Ag on Ta's site"}, "method": {"name": "DD-RSH-CAM supercell at one k-point, with the atoms relaxed from where r²SCAN left them after a search in PBEsol, and corrected for its size", "program": "VASP 6.6.1, with our DFT code for the band gap and the permittivities, and pydefect 0.10.1 for the correction", "known_error": "Only four levels of V to Ni in semiconductors were checked, which were 0.5 eV from measured ones on average and up to 1.2; those tests had no relaxation in the hybrid and no 4d or 5d guest. This method failed a later check on impurities of many sorts, though it would have passed without the cases in Ge. It missed 6 of 24 measured levels, and we allowed at most a fifth. With each missed one put at a band edge, it was off by 19% of the gap on average, and a guess of mid-gap by 28%. That leaves out 82 more, which it hadn't settled or hadn't been run for. Of the 17 in hosts other than Ge it missed 3, and was off by 14%, against that guess's 25%."}, "notes": ["Charges from +4 to −4 were calculated, in a supercell of 70 atoms whose images lie 9.7 Å apart. There, at one mean-value k-point, away from Γ, VASP relaxed 105 defect structures with PBEsol, and then, with r²SCAN, the best at each charge that the defect held. A relaxation stops, often at its first step in the second functional, once it is predicted to gain under 4 meV more in the first or 8 meV in the second, and that gain is counted. One that runs out of steps may have up to 50 meV left. The size correction (after Kumagai and Oba) uses a static permittivity of 20 to 47 by axis.", "The remaining notes are on the crystal's structure and ground state.", "In a wide-gap oxide of Ti, V, Nb, Ta, Mo or W, the gap in r²SCAN is typically 0 to 15% below the measured edge of absorption, by our tests."], "caution": "Some of these results are doubtful; see the notes after them.", "structure": {"cell": {"a": 12.82, "b": 4.867, "c": 5.534, "beta": 103.83}, "sites": [["Ta", "8f", 0.1403, 0.2463, 0.2653], ["O", "4e", 0, 0.1032, 0.25], ["O", "8f", 0.1103, 0.4452, 0.975], ["O", "8f", 0.2049, 0.0707, 0.6276]], "relaxed_in": "r²SCAN", "starting_structure": "a calculated one from the Open Quantum Materials Database"}, "values": {"stable_charges": null, "transition_levels": null}, "ground_state": {"method": "r²SCAN", "program": "our DFT code", "energy_above_hull_meV_per_atom": 0, "magnetic_order": "none"}, "notes_on_the_results": {"notes": ["VASP then relaxed the perfect cell and nine of the defect's structures in DD-RSH-CAM, on the same lattice. The perfect cell's atoms moved by up to 0.07 Å, which gained 0.40 eV, and the defect's structures were given the same moves beforehand. The valence-band top is the perfect cell's highest level, moved by r²SCAN's step from its k-point to the true top. The gap of 5.71 eV is DD-RSH-CAM's by our DFT code on r²SCAN's structure, plus the 0.03 eV by which relaxing widened it at the cell's k-point. These values leave out spin–orbit coupling, which narrows the ground state's gap by 0.04 eV. DD-RSH-CAM's share of exact exchange falls from 100% at short range to 20% at long range, which is the inverse of the crystal's electronic permittivity, and is half way between at 0.3 Å. Where a band edge is made of d levels whose shell isn't full, DD-RSH-CAM's gap can be far too wide: by 1 to 3 eV in the monoxides from MnO to NiO (Liu et al., 2020, J. Phys.: Condens. Matter 32, 015502). In our tests it is 0.7 eV too wide in TiO₂, whose shell is empty, and in LiCoO₂, whose cobalt has no moment, it is 6.5 eV where HSE06 gives 4.2.", "With r²SCAN, VASP also ran the states that are stable or nearly so in a larger supercell, of 168 atoms whose images lie 12.8 Å apart, but at a charge of +4, a filled level lies too near an empty one there to be sure that it holds its electrons. So they all keep the first cell's energies, of which that state's is less sure than usual.", "Its levels in DD-RSH-CAM aren't settled, since not every run finished soundly.", "Counting from the valence-band top, the study from r²SCAN's energies, in HSE06's gap of 4.7 eV, has (+4/+3) at 0.52 eV; (+3/0) at 1.26 eV; (0/−1) at 1.29 eV; (−1/−2) at 1.56 eV; (−2/−3) at 2.18 eV; (−3/−4) at 3.00 eV. That puts (+4/+3) 4.17 eV, (+3/0) 3.43 eV, (0/−1) 3.41 eV, (−1/−2) 3.13 eV, (−2/−3) 2.52 eV and (−3/−4) 1.69 eV below HSE06's conduction-band bottom.", "These further numbers aren't settled. By DD-RSH-CAM's own states, at +3, +2, +1, 0, −1, −2, −3 and −4, (+3/−2) lies 2.13 eV above the valence-band top, (−2/−3) lies 2.22 eV above the valence-band top and (−3/−4) lies 2.27 eV below the conduction-band bottom.", "The functionals r²SCAN and HSE06 agree that this defect can turn positive (a donor level) or negative (an acceptor level), but not on its charges: in r²SCAN it is stable at a charge of +4, +3, 0, −1, −2, −3 and −4; in HSE06 at +3, −2, −3 and −4. A level counts here however deep it is, and needn't dope the crystal. Further charges may be stable in r²SCAN. The defect has no settled list of charges in DD-RSH-CAM. Of the levels that can be compared, (−2/−3) differs most: r²SCAN and HSE06 put it 46% and 41% of the way up their gaps, and differ by 5% of the gap. Levels that aren't settled in DD-RSH-CAM are left out of this comparison, and the functionals may differ more on those. These results aren't independent: each hybrid starts from r²SCAN's structures and spins and tries no other charge, and r²SCAN takes HSE06's band edges.", "Across a series of dopants on Ta's site in this crystal, r²SCAN, HSE06 and DD-RSH-CAM mostly agree on the trend of the levels that all three give as values. Among 12 dopants, 37 pairs of those levels have the same charges and lie at least 5% of the gap apart in some functional, and all three put 31 of these pairs in the same order. That leaves out any level that one of them doesn't settle, on which they may agree less. On whether a dopant can turn positive, negative, both or neither anywhere in the gap, they agree for 11 of the 12 whose stable charges all three give."]}, "run_times": {"this_property": ["Our DFT code, r²SCAN DFPT permittivity and Born charges with their ground state (14 atoms, 60 k-points, further k-points of its own for the field's response): 9 s on 16 vCPUs (Intel Xeon).", "Our DFT code, RPA@r²SCAN dielectric matrix at one q-point with its ground state (14 atoms, 6 k-points, 699 empty bands, 150 eV screening cutoff): 12 s on 16 vCPUs (AMD EPYC).", "Our DFT code, DD-RSH-CAM single point (14 atoms, 36 k-points): 28 s on 16 vCPUs (AMD EPYC).", "Our DFT code, DD-RSH-CAM's screened stand-in single point with band energies (14 atoms, 36 k-points, bands at 7 k-points): 66 s on 16 vCPUs (AMD EPYC).", "Our DFT code, r²SCAN single point (14 atoms, 60 k-points): 4 s on 4 vCPUs (AMD EPYC).", "Our DFT code, HSE06 single point with band energies (14 atoms, 36 k-points, bands at 7 k-points): 61 s on 16 vCPUs (AMD EPYC).", "Our DFT code, r²SCAN single point with band energies (14 atoms, 120 k-points, bands at 4 k-points): 8 s on 4 vCPUs (AMD EPYC).", "Our DFT code, r²SCAN DFPT Γ-point phonons, permittivity and Born charges with their ground state (14 atoms, 60 k-points, further k-points of its own for the field's response): 23 s on 16 vCPUs (AMD EPYC).", "pydefect, finite-size charge corrections, 108 runs: 1 to 6 s each on 4 vCPUs, summing to 4.6 min.", "Its runs, timed or not, include those on the perfect crystal, and the semilocal search for the defect's structures."]}}